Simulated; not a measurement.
{"formula": "CuZn3W4O16", "space_group": "P2", "property": "phonon spectrum", "method": {"name": "harmonic phonons by finite displacements in r²SCAN", "program": "Our DFT code for the forces and phonopy 4.13 for the interpolation, with our own scripts for the force constants and sums", "known_error": "In our tests of r²SCAN, 11 of 136 crystals with a measured structure had an imaginary mode, and in 7 crystals whose lowest mode was at 20i to 73i cm⁻¹, VASP's lay within 9 cm⁻¹ of it."}, "notes": ["The LO–TO splitting is from Born charges and ε∞ found by perturbation theory in our DFT code with PBEsol+U, on the crystal as relaxed in PBEsol+U, with a U of 7 eV on Cu and 6.2 eV on W, so the longitudinal modes and the highest frequency are less sure than the rest.", "The optical frequencies at Γ are without the shift of the longitudinal modes.", "The zone's boundary is listed only where a wave doubles the cell.", "A negative frequency is an imaginary one.", "Wavevectors q are in the reciprocal axes of the conventional cell.", "The values leave out spin–orbit coupling.", "The remaining notes are on the crystal's structure and ground state.", "r²SCAN can choose the wrong magnetic order, or give one to a crystal that really has none."], "caution": "Some of these results are doubtful; see the notes after them.", "values": {"has_imaginary_modes": true, "most_imaginary_frequency_cm-1": -13, "most_imaginary_at": "q = (0, 1/4, 0)", "highest_frequency_cm-1": 905, "optical_frequencies_at_gamma_cm-1": [83, 87, 88, 92, 99, 119, 125, 130, 132, 144, 144, 154, 154, 168, 180, 187, 191, 192, 194, 200, 209, 235, 242, 243, 269, 280, 280, 287, 295, 300, 312, 314, 316, 320, 335, 335, 346, 358, 358, 362, 364, 408, 414, 428, 434, 435, 442, 453, 504, 507, 536, 542, 543, 545, 612, 627, 659, 661, 703, 706, 709, 736, 773, 795, 801, 857, 877, 878, 894], "highest_longitudinal_frequency_at_gamma_cm-1": 897, "frequencies_at_zone_boundary_cm-1": {"q = (0, 1/2, 0)": [14, 44, 79, 88, 88, 103, 106, 110, 110, 120, 120, 130, 133, 144, 155, 161, 162, 175, 191, 200, 203, 205, 218, 220, 230, 240, 250, 257, 280, 288, 289, 296, 308, 312, 316, 321, 332, 333, 338, 350, 357, 369, 385, 394, 396, 408, 413, 415, 442, 471, 476, 490, 521, 530, 531, 548, 549, 591, 617, 666, 710, 727, 727, 731, 753, 760, 784, 789, 868, 879, 880, 905], "q = (0, 0, 1/2)": [25, 63, 64, 66, 94, 97, 101, 103, 112, 114, 118, 133, 143, 155, 162, 165, 175, 182, 188, 190, 194, 197, 204, 208, 238, 252, 253, 260, 283, 285, 288, 290, 298, 303, 311, 316, 323, 329, 338, 341, 344, 353, 380, 397, 408, 416, 417, 420, 441, 446, 458, 465, 521, 522, 548, 548, 639, 641, 672, 672, 687, 696, 697, 704, 762, 797, 797, 802, 859, 862, 888, 891], "q = (1/2, 0, 1/2)": [33, 73, 78, 85, 87, 99, 108, 123, 127, 129, 133, 137, 156, 156, 161, 167, 181, 182, 186, 192, 196, 200, 201, 215, 234, 247, 247, 252, 260, 264, 267, 271, 280, 286, 286, 300, 320, 335, 349, 350, 355, 361, 370, 400, 407, 421, 425, 428, 442, 457, 465, 466, 510, 530, 534, 550, 616, 649, 655, 669, 678, 691, 692, 702, 738, 805, 807, 854, 866, 875, 878, 893], "q = (1/2, 1/2, 0)": [56, 76, 84, 93, 94, 95, 101, 101, 120, 123, 125, 135, 144, 153, 161, 165, 171, 175, 187, 189, 195, 199, 208, 211, 249, 255, 258, 261, 263, 269, 289, 294, 297, 307, 320, 320, 326, 327, 340, 354, 361, 363, 395, 396, 414, 419, 420, 428, 450, 460, 482, 482, 512, 512, 549, 549, 554, 576, 629, 652, 686, 695, 695, 701, 760, 763, 829, 838, 865, 877, 889, 893], "q = (1/2, 0, 0)": [56, 63, 65, 66, 105, 108, 109, 118, 125, 130, 137, 139, 141, 142, 153, 155, 174, 178, 185, 185, 195, 196, 202, 204, 234, 248, 258, 259, 262, 265, 269, 281, 290, 295, 324, 327, 344, 346, 349, 357, 359, 361, 363, 370, 393, 416, 440, 444, 454, 461, 463, 464, 518, 520, 542, 542, 569, 587, 642, 660, 696, 704, 704, 708, 744, 752, 855, 870, 872, 874, 880, 886], "q = (1/2, 1/2, 1/2)": [71, 85, 91, 93, 96, 100, 108, 118, 123, 127, 137, 137, 146, 157, 160, 162, 182, 189, 190, 192, 193, 196, 201, 212, 244, 254, 257, 258, 261, 266, 271, 271, 272, 298, 303, 317, 324, 344, 359, 363, 375, 380, 380, 382, 404, 419, 423, 426, 437, 446, 455, 469, 497, 530, 531, 557, 622, 646, 651, 661, 680, 684, 690, 693, 753, 783, 786, 850, 868, 877, 888, 889], "q = (0, 1/2, 1/2)": [72, 75, 77, 80, 81, 86, 99, 101, 122, 124, 132, 147, 149, 154, 158, 173, 179, 184, 185, 185, 190, 195, 205, 215, 235, 236, 243, 244, 282, 286, 294, 297, 305, 308, 315, 322, 347, 347, 352, 360, 370, 375, 385, 390, 398, 402, 403, 407, 425, 442, 460, 473, 507, 508, 543, 544, 649, 653, 663, 663, 684, 684, 722, 733, 749, 777, 780, 790, 864, 869, 892, 897]}, "dispersion_cm-1": {"(ζ, 0, 0)": {"ζ = 0": [0, 0, 0, 83, 87, 88, 92, 99, 119, 126, 130, 132, 144, 144, 154, 155, 170, 180, 187, 192, 192, 195, 201, 209, 237, 243, 258, 279, 280, 286, 295, 299, 303, 312, 316, 320, 335, 335, 346, 352, 358, 362, 364, 373, 408, 416, 428, 434, 435, 442, 456, 504, 507, 542, 543, 545, 564, 612, 627, 659, 661, 704, 706, 709, 767, 795, 801, 857, 872, 878, 883, 894], "ζ = 1/24*": [-3, 8, 14, 84, 87, 88, 93, 99, 119, 126, 129, 133, 143, 144, 154, 155, 170, 180, 187, 191, 192, 195, 201, 209, 237, 243, 258, 278, 280, 286, 294, 299, 303, 312, 313, 322, 333, 336, 345, 352, 358, 361, 366, 373, 408, 416, 428, 434, 436, 443, 456, 503, 508, 542, 542, 545, 564, 611, 628, 658, 662, 704, 706, 710, 767, 790, 806, 857, 872, 878, 883, 894], "ζ = 1/4*": [28, 37, 77, 80, 86, 96, 97, 110, 121, 123, 132, 135, 142, 146, 150, 155, 170, 180, 186, 190, 192, 196, 203, 206, 236, 243, 259, 268, 275, 279, 285, 289, 296, 298, 316, 328, 337, 344, 345, 350, 355, 362, 370, 374, 399, 415, 433, 439, 445, 447, 459, 490, 511, 532, 541, 546, 566, 597, 638, 657, 674, 702, 707, 721, 747, 767, 838, 861, 872, 878, 881, 891], "ζ = 1/2": [56, 63, 65, 66, 105, 108, 109, 118, 125, 130, 137, 139, 141, 142, 153, 155, 174, 178, 185, 185, 195, 196, 202, 204, 234, 248, 258, 259, 262, 265, 269, 281, 290, 295, 324, 327, 344, 346, 349, 357, 359, 361, 363, 370, 393, 416, 440, 444, 454, 461, 463, 464, 518, 520, 542, 542, 569, 587, 642, 660, 696, 704, 704, 708, 744, 752, 855, 870, 872, 874, 880, 886]}, "(0, ζ, 0)": {"ζ = 0": [0, 0, 0, 83, 87, 88, 92, 99, 119, 125, 130, 135, 144, 147, 154, 168, 177, 180, 187, 191, 192, 194, 200, 209, 235, 242, 243, 269, 280, 280, 287, 295, 300, 312, 314, 320, 321, 335, 335, 358, 358, 362, 364, 388, 408, 414, 429, 435, 442, 448, 453, 504, 535, 536, 542, 543, 545, 612, 627, 661, 703, 705, 709, 736, 750, 773, 795, 801, 873, 877, 889, 897], "ζ = 5/24*": [-9, 28, 58, 80, 88, 89, 95, 102, 120, 122, 126, 130, 140, 147, 155, 173, 174, 181, 185, 194, 196, 197, 207, 214, 235, 242, 245, 264, 279, 285, 292, 294, 304, 307, 317, 318, 320, 332, 335, 352, 363, 365, 371, 395, 406, 406, 419, 436, 446, 455, 456, 499, 530, 538, 539, 542, 545, 605, 623, 663, 708, 711, 715, 734, 751, 769, 791, 797, 871, 878, 884, 901], "ζ = 1/4": [-13, 34, 69, 79, 88, 89, 97, 103, 119, 123, 125, 130, 138, 145, 153, 171, 175, 178, 186, 195, 198, 199, 209, 215, 234, 242, 246, 262, 279, 287, 291, 296, 303, 307, 318, 319, 320, 332, 335, 350, 364, 366, 373, 398, 403, 406, 416, 433, 444, 459, 460, 497, 528, 536, 538, 543, 546, 602, 622, 663, 708, 714, 717, 734, 752, 767, 790, 796, 870, 878, 883, 902], "ζ = 1/2": [14, 44, 79, 88, 88, 103, 106, 110, 110, 120, 120, 130, 133, 144, 155, 161, 162, 175, 191, 200, 203, 205, 218, 220, 230, 240, 250, 257, 280, 288, 289, 296, 308, 312, 316, 321, 332, 333, 338, 350, 357, 369, 385, 394, 396, 408, 413, 415, 442, 471, 476, 490, 521, 530, 531, 548, 549, 591, 617, 666, 710, 727, 727, 731, 753, 760, 784, 789, 868, 879, 880, 905]}, "(0, 0, ζ)": {"ζ = 0": [0, 0, 0, 83, 87, 89, 92, 99, 119, 127, 132, 132, 144, 147, 154, 154, 178, 187, 189, 192, 192, 196, 201, 209, 237, 243, 267, 271, 280, 285, 292, 295, 302, 312, 315, 316, 320, 335, 335, 346, 358, 359, 362, 365, 408, 418, 428, 434, 435, 442, 460, 504, 507, 542, 543, 545, 607, 627, 658, 659, 679, 706, 706, 709, 760, 792, 800, 801, 857, 877, 878, 894], "ζ = 1/12*": [-4, 13, 22, 83, 87, 89, 93, 98, 119, 127, 130, 133, 139, 149, 153, 160, 178, 186, 188, 191, 194, 196, 200, 209, 237, 244, 266, 270, 280, 285, 293, 294, 302, 311, 313, 317, 323, 332, 336, 343, 354, 360, 364, 371, 408, 417, 428, 433, 435, 443, 459, 504, 506, 540, 542, 547, 609, 628, 657, 661, 680, 704, 706, 710, 760, 792, 800, 801, 857, 874, 880, 893], "ζ = 1/4*": [9, 36, 63, 81, 83, 88, 96, 100, 116, 119, 125, 135, 141, 144, 163, 170, 177, 181, 186, 191, 194, 198, 201, 206, 238, 248, 258, 274, 277, 279, 289, 299, 301, 308, 312, 317, 323, 332, 334, 340, 343, 358, 375, 387, 405, 412, 426, 429, 435, 446, 456, 490, 510, 532, 544, 551, 622, 639, 653, 673, 683, 699, 702, 710, 761, 793, 800, 801, 858, 868, 885, 893], "ζ = 1/2": [25, 63, 64, 66, 94, 97, 101, 103, 112, 114, 118, 133, 143, 155, 162, 165, 175, 182, 188, 190, 194, 197, 204, 208, 238, 252, 253, 260, 283, 285, 288, 290, 298, 303, 311, 316, 323, 329, 338, 341, 344, 353, 380, 397, 408, 416, 417, 420, 441, 446, 458, 465, 521, 522, 548, 548, 639, 641, 672, 672, 687, 696, 697, 704, 762, 797, 797, 802, 859, 862, 888, 891]}}, "density_of_states": {"bin_width_cm-1": 50, "percent_of_modes": [1, 8, 10, 11, 6, 10, 8, 8, 7, 4, 5, 2, 3, 5, 3, 3, 2, 6, 0], "percent_imaginary": "<0.1"}, "mean_frequency_cm-1": null, "zero_point_energy_meV_per_atom": null, "vibrational_entropy_J_per_K_mol_atoms": null, "isochoric_heat_capacity_J_per_K_mol_atoms": null}, "structure": {"cell": {"a": 6.669, "b": 5.762, "c": 6.846, "beta": 92.61}, "sites": [["Cu", "1a", 0, 0.0085, 0], ["Zn", "1d", 0.5, 0.0178, 0.5], ["Zn", "2e", 0.2509, 0.6549, 0.7489], ["W", "1b", 0, 0.1535, 0.5], ["W", "1c", 0.5, 0.1592, 0], ["W", "2e", 0.2494, 0.519, 0.251], ["O", "2e", 0.0422, 0.7095, 0.2008], ["O", "2e", 0.0495, 0.2314, 0.2374], ["O", "2e", 0.2038, 0.4424, 0.5152], ["O", "2e", 0.2068, 0.9609, 0.5514], ["O", "2e", 0.2859, 0.9719, 0.9547], ["O", "2e", 0.2991, 0.445, 0.9861], ["O", "2e", 0.4552, 0.2333, 0.2645], ["O", "2e", 0.4558, 0.7142, 0.2988]], "relaxed_in": "r²SCAN", "starting_structure": "a calculated one from the Materials Project"}, "ground_state": {"method": "r²SCAN", "program": "our DFT code", "energy_above_hull_meV_per_atom": 7, "magnetic_order": "ferromagnetic", "kind_of_order_is_decided_in_this_method": false}, "notes_on_the_results": {"notes": ["The force constants are from frozen waves at 8 distinct wavevectors, on a superlattice that is at least 11 Å across. One more wave was calculated, where the interpolation was imaginary.", "There are imaginary modes at 1 of the 9 wavevectors that were calculated. The lowest calculated mode is 13i cm⁻¹ at q = (0, 1/4, 0). It has 60% of its kinetic energy on W, 22% on O and 15% on Zn. O moves furthest. So the crystal would probably distort at 0 K, unless zero-point motion prevents it. Heat can make such a structure stable, which harmonic phonons can't show.", "The sums over the modes don't count as values, since they need every mode to be real. With every imaginary mode taken as a real one of the same size, the sums over the zone give a mean frequency of 377 cm⁻¹, a zero-point energy of 70.2 meV per atom, and at 298 K an entropy of 19.6 and a heat capacity of 18.6 J/(K·mol of atoms). The lowest gap in the spectrum runs from 220 to 229 cm⁻¹.", "The forces are those of its calculated ferromagnetic order at 0 K.", "The dispersion's lines are in the reciprocal axes of the conventional cell, and run from Γ up to the wave that doubles the primitive cell. A point with * is interpolated, which is least sure for the lowest branches, and can make a real mode imaginary. At ζ = 0 the longitudinal modes have their shift for that direction. Here the interpolation may well make the lowest modes too soft.", "The remaining notes are on the crystal's structure and ground state.", "The magnetic order is undecided, since the lowest states are too close to rank with confidence.", "The gap depends on the order: in r²SCAN and on the same k-points, another state, with opposed spins and no net moment, has a gap that is 0.14 eV wider.", "Without a U, the gap in r²SCAN of a compound with moments on an open d shell can be several times too narrow."]}, "run_times": {"this_property": ["Our DFT code, r²SCAN single point, 372 runs (spin-polarised): from 39 s (24 atoms, 192 k-points) to 6.7 min (48 atoms, 128 k-points) on 16 vCPUs, summing to 18 h.", "Our DFT code, PBEsol+U single point, 4 runs (24 atoms, spin-polarised): from 14 s (24 k-points, light settings) to 31 s (36 k-points) on 4 vCPUs (AMD EPYC), summing to 91 s.", "Our DFT code, PBEsol+U single point (24 atoms, 144 k-points, spin-polarised): 26 s on 16 vCPUs (AMD EPYC).", "Our DFT code, PBEsol+U search for the lowest filling of the orbitals, 2 runs (24 atoms, 12 k-points, spin-polarised, light settings): 15 to 78 s each on 4 vCPUs (AMD EPYC).", "Our DFT code, PBEsol+U relaxation (24 atoms, 36 k-points, spin-polarised, 6 steps): 27 s on 16 vCPUs (AMD EPYC).", "Our DFT code, PBEsol+U single point with band energies, 2 runs (24 atoms, 144 k-points, spin-polarised): 44 s (bands at 40 k-points) and 50 s (bands at 87 k-points) on 16 vCPUs (AMD EPYC).", "Our DFT code, PBEsol+U DFPT permittivity and Born charges with their ground state (24 atoms, 54 k-points, further k-points of its own for the field's response, spin-polarised): 85 s on 16 vCPUs (AMD EPYC).", "phonopy, phonon spectrum and thermal properties from given force constants (24 atoms): 8 s on 4 vCPUs (AMD EPYC).", "phonopy, phonon density of states from given force constants (24 atoms): 3 s on 4 vCPUs (AMD EPYC).", "phonopy, phonon dispersion from given force constants (24 atoms): 3 s on 4 vCPUs (AMD EPYC).", "Together these used 287 vCPU-hours."]}}